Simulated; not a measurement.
{"formula": "C5H6BrClN4", "space_group": "C2/c", "property": "band gap", "method": {"name": "HSE06, without phonons or spin–orbit coupling, but for the values that name the coupling", "program": "dft", "known_error": "In our tests on crystals of molecules or rare-gas atoms, HSE06's gap was 2 to 4.6 eV narrower than our G₀W₀'s and 3.8 narrower than one measured band gap, though 0.3 above one edge of absorption."}, "notes": ["HSE06's band edges were sought on its k-mesh, at points where the ground state's bands lie at or near their edges, and where its own levels pointed to a narrower gap. So a place that symmetry doesn't fix is usually taken from those bands, and is only rough.", "Coordinates of k are in the reciprocal axes of the conventional cell."], "structure": {"cell": {"a": 9.544, "b": 10.669, "c": 15.008, "beta": 105.15}, "sites": [["C", "8f", 0.1164, 0.0507, 0.3968], ["C", "8f", 0.1164, 0.354, 0.5371], ["C", "8f", 0.189, 0.4153, 0.482], ["C", "8f", 0.1921, 0.3421, 0.6318], ["C", "8f", 0.2186, 0.2461, 0.7827], ["H", "8f", 0.0763, 0.0382, 0.1979], ["H", "8f", 0.0742, 0.0133, 0.5877], ["H", "8f", 0.0482, 0.2225, 0.6613], ["H", "8f", 0.1712, 0.1631, 0.8056], ["H", "8f", 0.1686, 0.2736, 0.2156], ["H", "8f", 0.2164, 0.3232, 0.8302], ["N", "8f", 0.0184, 0.0023, 0.1363], ["N", "8f", 0.1357, 0.2761, 0.6899], ["N", "8f", 0.1776, 0.1046, 0.3355], ["N", "8f", 0.1782, 0.0387, 0.488], ["Br", "8f", 0.0686, 0.2818, 0.0066], ["Cl", "8f", 0.1084, 0.4347, 0.3648]], "relaxed_in": "r²SCAN+rVV10", "starting_structure": "a measured one from the Crystallography Open Database"}, "values": {"band_gap_eV": 4.32, "gap_type": "direct", "valence_top_at": "near k = (0, 0.53, 0)", "conduction_bottom_at": "near k = (0, 0.53, 0)", "least_direct_gap_eV": 4.32, "band_gap_with_spin_orbit_eV": 4.32}, "ground_state": {"method": "r²SCAN+rVV10", "program": "dft", "energy_above_hull_meV_per_atom": 236, "band_gap_eV": 3.51, "magnetic_order": "none"}, "notes_on_the_results": {"notes": ["The valence bands are as high at the zone-boundary point k = (0.5, 0.5, −0.5), to within 0.01 eV.", "Spin–orbit coupling doesn't change the gap in r²SCAN on this structure, and so is taken not to change HSE06's."]}, "run_times": {"this_property": ["HSE06 single point with band energies (68 atoms, 9 k-points, bands at 7 k-points): 2.2 min on 16 vCPUs (Intel Xeon).", "r²SCAN single point, 2 runs (68 atoms): 6 s (18 k-points) and 33 s (60 k-points) on 16 vCPUs.", "r²SCAN single point with band energies, 3 runs (68 atoms, 18 k-points): from 19 s (bands at 15 k-points) to 47 s (bands at 33 k-points) on 16 vCPUs, summing to 86 s.", "r²SCAN+SOC single point with band energies (68 atoms, 18 k-points, with a search for the band edges over many further k-points): 21 s on 16 vCPUs (AMD EPYC).", "Together these used 75 vCPU-minutes.", "Of these, the runs added for a study of the band edges with spin–orbit coupling (methods run: r²SCAN, r²SCAN+SOC) used 39 vCPU-minutes.", "A calculation may also rest on runs that weren't added for it."]}}